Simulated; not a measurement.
{"material": "amorphous Ge₃₂As₁₃Se₅₅", "nominal_atomic_percent": {"As": 13.0, "Ge": 32.0, "Se": 55.0}, "how_its_cells_were_made": "A learned potential (a NEP) cooled 6 melts of about 100 atoms (starting temperature 1200 K) at 0.7 K/ps, under 0.3 GPa, and another, PET-MAD, annealed them. VASP, in r²SCAN+rVV10 without spin, then relaxed each glass's atoms and volume at 0 K. The melts were cooled under a load, which was chosen to bring six trial glasses near their measured densities. So fast a quench leaves more disorder than a real glass has, and the composition may really crystallise or unmix.", "cell": "Number 3 of 6. One cell's values scatter about the glass's.", "atoms_in_the_cell": {"As": 12, "Ge": 32, "Se": 54}, "structure": {"method": "A learned potential's quench, last relaxed in r²SCAN+rVV10 by our DFT code.", "cubic_cell_side_angstrom": 13.992, "positions_angstrom": {"As": [[11.15, 10.7, 8.76], [1.0, 3.02, 6.92], [13.96, 8.06, 6.09], [3.01, 12.86, 2.43], [8.21, 9.32, 5.6], [13.71, 6.25, 7.81], [5.51, 7.71, 2.06], [3.09, 11.23, 10.9], [11.04, 11.4, 5.38], [2.18, 6.53, 8.03], [4.59, 11.73, 0.87], [8.4, 1.14, 2.83]], "Ge": [[10.66, 13.68, 11.61], [9.1, 12.1, 8.84], [3.54, 1.94, 4.91], [8.34, 3.97, 6.0], [2.07, 7.12, 3.22], [2.22, 7.51, 10.25], [9.71, 8.02, 2.4], [2.8, 1.44, 12.62], [12.99, 8.34, 13.51], [0.04, 13.11, 10.25], [5.11, 4.07, 2.5], [3.34, 1.01, 1.18], [3.75, 9.46, 1.47], [4.94, 12.73, 3.94], [8.72, 5.79, 10.81], [6.25, 1.9, 12.88], [2.83, 6.55, 13.68], [9.41, 1.42, 0.56], [13.72, 0.98, 13.45], [0.2, 8.68, 11.13], [12.61, 4.94, 10.71], [4.18, 0.84, 10.3], [4.39, 3.53, 8.1], [4.17, 9.05, 10.2], [10.86, 4.69, 3.39], [11.43, 2.96, 6.44], [7.27, 9.01, 9.84], [12.13, 10.13, 2.19], [12.03, 1.35, 2.64], [5.8, 11.9, 7.65], [6.96, 3.92, 10.15], [10.03, 6.7, 12.77]], "Se": [[10.37, 13.98, 3.6], [4.47, 11.21, 5.62], [0.91, 2.97, 13.21], [0.96, 10.72, 9.8], [2.76, 8.88, 13.36], [1.82, 0.85, 6.08], [8.52, 3.53, 3.38], [9.78, 13.19, 13.77], [4.06, 4.05, 5.8], [1.23, 13.29, 12.6], [9.4, 0.31, 9.74], [9.75, 10.41, 2.27], [5.86, 13.82, 11.87], [5.92, 8.3, 11.67], [12.14, 1.51, 11.74], [5.63, 0.86, 4.81], [2.74, 2.85, 2.78], [10.48, 9.29, 6.44], [5.06, 3.65, 11.91], [1.96, 9.47, 3.05], [8.69, 6.58, 0.79], [13.02, 2.2, 8.04], [5.54, 9.22, 8.12], [1.31, 5.87, 1.35], [10.77, 8.92, 12.57], [8.49, 7.27, 4.34], [12.02, 11.78, 11.08], [12.72, 2.98, 4.29], [11.31, 2.85, 0.98], [2.16, 3.28, 9.03], [12.02, 5.41, 13.05], [8.46, 2.77, 12.88], [5.73, 1.74, 1.24], [13.38, 10.72, 0.33], [8.2, 12.24, 6.68], [12.09, 7.7, 2.36], [10.64, 5.2, 6.01], [12.25, 12.3, 7.31], [2.12, 8.71, 6.93], [5.1, 5.9, 0.42], [10.4, 4.43, 9.77], [2.35, 5.54, 11.62], [6.52, 11.89, 2.33], [7.68, 11.22, 10.55], [13.12, 11.13, 4.1], [4.36, 6.71, 3.9], [5.66, 1.58, 8.39], [0.57, 6.13, 4.73], [12.63, 7.46, 9.63], [13.64, 13.97, 1.65], [8.98, 7.6, 9.17], [3.41, 12.73, 9.11], [5.57, 5.44, 8.77], [9.43, 1.84, 6.67]]}}, "density": {"method": "The volume that VASP's r²SCAN+rVV10 gave after the learned potential's quench.", "known_error": "It was about 4% under the measured density in 32 chalcogenide glasses and films.", "g_per_cm3": 4.54}, "thermal_conductivity": {"method": "Calculated by the harmonic theory of Allen and Feldman, in r²SCAN+rVV10 without spin, by our plane-wave PAW DFT code. That relaxed the cell's atoms again at its volume, to 0.003 eV/Å, and found its force constants by perturbation theory, at 300 eV and Γ. They were interpolated to 4×4×4 wavevectors, with the long-ranged forces of the Born charges. A mode's diffusivity sums its couplings to the others by the heat flux, and we gave that sum's delta function a Gaussian's standard deviation of 0.43 meV, which is four spacings of the lower half of the modes. The modes have Bose–Einstein statistics, and the structure is frozen at every temperature. Anharmonicity, the long free paths of sound waves, any electrons' heat and a film's interfaces are left out.", "known_error": "It usually reads low, and it failed its check on changes. For about 35 chalcogenide glasses and films at room temperature, it gave a median of about 0.75 of the measured value, and 0.6 to 1.15 for eight in ten. Most bulk selenides read about 0.7, as did Ge₂Sb₂Te₅, the best-measured film, while one laboratory's films and two Te-rich glasses mostly read high. It followed the changes among bulk Ge–Ga–Se glasses, but among like tellurides it did worse than assuming none. Other temperatures are unchecked, and many such glasses soften or crystallise below 600 K.", "at_300_k_w_per_m_k": 0.17, "along_x_y_and_z_at_300_k_w_per_m_k": [0.153, 0.146, 0.211], "by_temperature_w_per_m_k": {"100 K": 0.151, "150 K": 0.162, "200 K": 0.166, "250 K": 0.169, "300 K": 0.17, "400 K": 0.171, "500 K": 0.172, "600 K": 0.172}}, "dielectric_response": {"method": "Perturbation theory in r²SCAN+rVV10 by our DFT code, on one shifted k-point, with the ions' part from the harmonic modes at Γ. One soft mode can dominate that part in a cell.", "known_error": "These weren't checked against measurements, and defect levels in a quenched cell's gap can inflate them. In 99 chalcogenide cells the electronic constant was a median 6% above that of a method in VASP, and the static one 9%. In this cell, the program warned that the k-points may be too few for this response.", "electronic_dielectric_constant": 9.33, "static_dielectric_constant": 16.1, "mean_born_charges_e": {"As": 0.91, "Ge": 2.24, "Se": -1.53}}, "run_times": ["r²SCAN+rVV10 relaxation, perturbation theory with a field and Allen–Feldman sums in our DFT code (98 atoms): 870 s on 16 vCPUs (AMD EPYC)."]}